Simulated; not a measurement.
{"formula": "LiEu2", "space_group": "I4/mmm", "property": "relaxed structure and formation energy", "method": {"name": "r²SCAN", "program": "dft", "known_error": "On alloys and other crystals with few anions or none in our tests, it missed measured formation enthalpies by 0.05 eV per atom and volumes by 1.5% on average. Its competing phases and elements may have used any of our builds. Put on one zero, their energies agreed within 0.13 meV per atom in nine of ten, but about one magnetic run in fifty ended in another state."}, "notes": ["A learned potential took the relaxation's first steps, and DFT finished it. No distortion of lower symmetry was looked for, except any that an order of spins or orbitals brings, so the crystal may be unstable against one.", "The hull is built from a list of measured and predicted phases of these elements, in the same method. Most of those were relaxed by a learned potential and then loosely by DFT, which in a few left the potential's cell as it was.", "The states at the Fermi level are averaged over about 0.1 eV.", "Our list of phases has no other structure of this formula, so none was compared.", "r²SCAN puts Eu's filled 4f levels too high, which narrows the gap of a compound of divalent Eu or closes it, and its volume can be 5% too small.", "r²SCAN can choose the wrong magnetic order in a metal."], "values": {"formation_energy_eV_per_atom": 0.009, "energy_above_hull_meV_per_atom": 9, "cohesive_energy_eV_per_atom": 1.97, "band_gap_eV": 0.0, "states_at_fermi_level_per_eV_per_atom": 1.12, "unenhanced_sommerfeld_coefficient_mJ_per_K2_per_mol_of_atoms": 2.64, "density_g_per_cm3": 4.8, "volume_Å3_per_atom": 35.85, "magnetic_order": "antiferromagnetic", "kind_of_order_is_decided_in_this_method": true, "net_moment_μB_per_formula_unit": 0.0, "dimensions_of_bonding": 3, "is_polar": false, "nearest_neighbours_Å": {"Li–Eu": 3.53}, "neighbours": {"Li": "8 Eu at 3.53 Å", "Eu": "4 Li at 3.53 Å and 8 Eu (4 at 3.76 and 4 at 4.03 Å)"}, "lowest_mixture_of_other_formulas": [{"formula": "Eu", "share_of_atoms": 0.667}, {"formula": "Li", "share_of_atoms": 0.333}], "energy_above_that_mixture_meV_per_atom": 9}, "structure": {"cell": {"a": 4.026, "c": 13.273}, "sites": [["Li", "2a", 0, 0, 0], ["Eu", "4e", 0, 0, 0.3428]], "relaxed_in": "r²SCAN", "before_relaxation": {"source": "a calculated one from the Alexandria database", "space_group": "I4/mmm", "cell": {"a": 3.971, "c": 13.6}, "sites": [["Li", "2a", 0, 0, 0], ["Eu", "4e", 0, 0, 0.3503]]}}, "notes_on_the_results": {"notes": ["The formation energy is relative to bcc Li and distorted bcc Eu (antiferromagnetic in r²SCAN).", "The relaxed crystal is itself among the listed phases, one from Alexandria."]}, "run_times": {"relaxation_and_ground_state": ["The learned potential PET-OMat, first guess at the structure, which DFT may not use (3 atoms): 6 s on 4 vCPUs (AMD EPYC).", "r²SCAN single point, 9 runs (spin-polarised): from 8 s (3 atoms, 100 k-points) to 34 s (6 atoms, 200 k-points, light settings) on 4 vCPUs (Intel Xeon), summing to 3.2 min.", "r²SCAN single point, 2 runs (6 atoms, 288 k-points, spin-polarised, light settings): 12 to 15 s each on 16 vCPUs (Intel Xeon).", "r²SCAN relaxation (3 atoms, 400 k-points, spin-polarised, 7 steps): 26 s on 4 vCPUs (Intel Xeon).", "r²SCAN relaxation, 3 runs (spin-polarised): from 12 s (6 atoms, 196 k-points, 6 steps) to 30 s (3 atoms, 1,944 k-points, 5 steps) on 16 vCPUs (Intel Xeon), summing to 55 s.", "r²SCAN single point with band energies (6 atoms, 432 k-points, bands at 123 k-points, spin-polarised): 19 s on 16 vCPUs (Intel Xeon).", "Together these used 42 vCPU-minutes."]}}